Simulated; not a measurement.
{"material": "amorphous P₂Zn₂O₇ on 4H-SiC", "family": "amorphous insulators on GaN and silicon carbide", "design": {"channel": "4H-SiC", "host": "P", "guest": "Zn", "share": 0.5, "nitrogen": 0}, "what": "one cell of amorphous P₂Zn₂O₇", "formula": "Zn22O77P22", "method": "Quenched from the melt with the learned potential PET-MAD, which also gave the vibrations, and relaxed with its cell in r²SCAN (our DFT code). The gap with vibrations is from one snapshot, so its difference from the gap at rest is noisy. A gap is at Γ. It passes over one filled level for every 20 anions, and up to as many empty ones that are spread over fewer than ten atoms. The optical permittivity is from r²SCAN in VASP.", "check_against_measurements": {"summary": "Barriers for holes were compared with 18 photoemission values from three groups, mostly of simple oxides on GaN. A change of insulator within one group's values was 0.63 eV off, against 1.03 eV for predicting no change, but among the metal oxides alone it was hardly better than predicting no change. Barriers for electrons failed the same check (1.6 eV off, no better than no change), and oxynitrides, the interface's own dipole and the other properties are unchecked.", "properties": {"barrier for holes": {"bar": "missed, with an error in a change of 0.63 eV, where 0.5 was allowed and predicting no change gives 1.03", "least_change_taken_as_resolved": "0.65 eV"}}, "failed": {"barrier for electrons": "an error in a change of 1.63 eV, against a bar of 0.50 and 1.60 for predicting no change"}}, "known_limit": "Against 12 measured cases on GaN and SiC, ten of this method's conduction edges were within about 0.8 eV, as often high as low. MgO's was about 3 eV too low, and that of an oxide of Al and Ti 1.5 eV too high. So a change in the barrier for electrons between insulators was no better than predicting none.", "caveats": ["By our own rule, a cell is partly crystallised if its cations' strongest Bragg peak is over half a perfect crystal's. Glassy ones have 0.15 to 0.4 of it, and some lie between.", "The hybrid's gaps of these glasses can miss those of real films by about 2 eV either way. Silica's is 9.9 eV against a measured 8.9 (Afanas'ev and Stesmans, 2000), and MgO's barriers on GaN are 2.3 eV for holes and 0.1 for electrons, against a measured 1.2 and 2.8 (Supardan and colleagues, 2019)."], "quench_ps": 14.4, "partly_crystallised": false, "density_g_cm3": 2.968, "optical_permittivity_zz": 2.334, "gap_ev": {"r2scan": 3.929, "hse06": 5.197, "dielectric_dependent_pbe0": 7.843, "dielectric_dependent_pbe0_with_vibrations": 7.801}, "cations": {"P": {"anions_around": 4.0, "median_bond_angstrom": 1.537}, "Zn": {"anions_around": 3.909, "median_bond_angstrom": 1.939}}, "largest_force_left_ev_angstrom": 0.041, "structure_from_learned_potential": {"lattice_angstrom": [[12.412, 0.0, 0.0], [0.0, 12.412, 0.0], [0.0, 0.0, 12.412]], "sites_fractional": [["O", 0.1604, 0.654, 0.5283], ["P", 0.6707, 0.7557, 0.5619], ["O", 0.6588, 0.527, 0.1292], ["O", 0.6979, 0.3567, 0.0229], ["P", 0.9461, 0.414, 0.6543], ["O", 0.6803, 0.0257, 0.7459], ["P", 0.1947, 0.3967, 0.2787], ["O", 0.5681, 0.8884, 0.2176], ["O", 0.0309, 0.1251, 0.2221], ["P", 0.2452, 0.5782, 0.8251], ["O", 0.5084, 0.1179, 0.6861], ["O", 0.6212, 0.8265, 0.4755], ["O", 0.0166, 0.6441, 0.0473], ["O", 0.8526, 0.4993, 0.6518], ["O", 0.153, 0.6325, 0.8978], ["O", 0.6726, 0.1747, 0.6064], ["O", 0.2083, 0.8371, 0.3452], ["O", 0.284, 0.1488, 0.9987], ["Zn", 0.8204, 0.1939, 0.5513], ["Zn", 0.1208, 0.5073, 0.49], ["O", 0.3823, 0.3258, 0.9547], ["O", 0.5, 0.6519, 0.0968], ["O", 0.6138, 0.3168, 0.4386], ["O", 0.325, 0.0498, 0.6625], ["O", 0.6434, 0.2187, 0.8043], ["P", 0.6763, 0.4805, 0.0121], ["Zn", 0.0719, 0.9867, 0.1687], ["O", 0.1608, 0.4847, 0.2034], ["P", 0.1609, 0.1775, 0.9922], ["P", 0.3854, 0.2098, 0.9386], ["O", 0.8075, 0.2458, 0.4008], ["Zn", 0.7746, 0.5484, 0.5185], ["O", 0.6015, 0.0931, 0.3448], ["P", 0.0412, 0.239, 0.1844], ["Zn", 0.8626, 0.8086, 0.4237], ["O", 0.053, 0.461, 0.6182], ["O", 0.7869, 0.8431, 0.2929], ["Zn", 0.1156, 0.6275, 0.1725], ["O", 0.7923, 0.7848, 0.5735], ["Zn", 0.8233, 0.5617, 0.8078], ["O", 0.2242, 0.7319, 0.1678], ["O", 0.4936, 0.2117, 0.214], ["O", 0.8845, 0.5563, 0.224], ["Zn", 0.5661, 0.175, 0.4847], ["O", 0.9014, 0.0687, 0.5738], ["Zn", 0.51, 0.9776, 0.9555], ["O", 0.6622, 0.9744, 0.9766], ["P", 0.1678, 0.7136, 0.6382], ["O", 0.9216, 0.9354, 0.7276], ["P", 0.9372, 0.5893, 0.3285], ["Zn", 0.7865, 0.9392, 0.8158], ["O", 0.0606, 0.7272, 0.6932], ["O", 0.754, 0.793, 0.8265], ["O", 0.5991, 0.6481, 0.2762], ["O", 0.3498, 0.6005, 0.8774], ["Zn", 0.7855, 0.2821, 0.1393], ["P", 0.7559, 0.0283, 0.031], ["O", 0.2864, 0.3287, 0.2389], ["O", 0.4877, 0.1498, 0.9738], ["O", 0.81, 0.7779, 0.1014], ["O", 0.915, 0.3224, 0.573], ["O", 0.992, 0.8431, 0.491], ["O", 0.2058, 0.4243, 0.3967], ["P", 0.491, 0.1291, 0.3056], ["Zn", 0.6253, 0.2328, 0.9581], ["O", 0.4253, 0.029, 0.2546], ["O", 0.9567, 0.6144, 0.8568], ["O", 0.2121, 0.9354, 0.1683], ["Zn", 0.4871, 0.6275, 0.9433], ["O", 0.8623, 0.6425, 0.412], ["O", 0.0539, 0.4658, 0.9626], ["P", 0.2462, 0.8339, 0.2294], ["Zn", 0.9432, 0.8093, 0.6337], ["P", 0.654, 0.731, 0.7901], ["O", 0.9911, 0.4901, 0.3855], ["O", 0.6162, 0.7831, 0.6751], ["O", 0.9544, 0.3722, 0.769], ["O", 0.4818, 0.4924, 0.2235], ["O", 0.6985, 0.3286, 0.2527], ["O", 0.7716, 0.4383, 0.408], ["O", 0.3753, 0.8384, 0.24], ["P", 0.7149, 0.3321, 0.3736], ["Zn", 0.9198, 0.3603, 0.4178], ["O", 0.2173, 0.4642, 0.7975], ["P", 0.6349, 0.1336, 0.7183], ["Zn", 0.9774, 0.0926, 0.9001], ["O", 0.4363, 0.9811, 0.8208], ["O", 0.5819, 0.4977, 0.9398], ["O", 0.5579, 0.7438, 0.8636], ["Zn", 0.094, 0.3796, 0.8385], ["O", 0.94, 0.2863, 0.1375], ["O", 0.244, 0.6453, 0.7146], ["O", 0.4282, 0.1659, 0.4056], ["O", 0.1315, 0.2351, 0.8907], ["O", 0.0872, 0.3102, 0.2778], ["O", 0.9321, 0.1308, 0.7639], ["O", 0.364, 0.1738, 0.8157], ["O", 0.6548, 0.637, 0.5396], ["P", 0.9613, 0.0453, 0.6775], ["P", 0.4559, 0.9228, 0.1915], ["P", 0.5512, 0.5848, 0.1844], ["Zn", 0.6245, 0.7922, 0.3235], ["O", 0.8536, 0.0112, 0.9545], ["O", 0.7833, 0.977, 0.1431], ["O", 0.1354, 0.2476, 0.0944], ["O", 0.0829, 0.0418, 0.6639], ["O", 0.2293, 0.8171, 0.6147], ["O", 0.783, 0.5358, 0.9776], ["O", 0.6871, 0.6151, 0.7679], ["P", 0.8389, 0.8641, 0.1817], ["P", 0.4059, 0.0719, 0.7479], ["O", 0.7358, 0.1488, 0.0515], ["O", 0.4298, 0.9356, 0.0742], ["P", 0.0399, 0.5842, 0.9401], ["Zn", 0.0995, 0.7663, 0.4197], ["Zn", 0.4378, 0.3506, 0.2284], ["Zn", 0.8567, 0.6297, 0.088], ["O", 0.9578, 0.8878, 0.1919], ["Zn", 0.204, 0.9607, 0.6374], ["O", 0.0317, 0.6685, 0.3064], ["O", 0.0932, 0.0736, 0.0012]]}, "structure_after_r2scan": {"lattice_angstrom": [[12.332, -0.007, -0.117], [-0.007, 12.497, -0.141], [-0.117, -0.141, 12.171]], "sites_fractional": [["O", 0.1591, 0.6682, 0.5295], ["P", 0.6675, 0.7578, 0.5578], ["O", 0.656, 0.5239, 0.1273], ["O", 0.6995, 0.3522, 0.0193], ["P", 0.9499, 0.4182, 0.6589], ["O", 0.6694, 0.0211, 0.7355], ["P", 0.1937, 0.3983, 0.2892], ["O", 0.5718, 0.8845, 0.2075], ["O", 0.0371, 0.1215, 0.2407], ["P", 0.245, 0.5742, 0.8288], ["O", 0.5037, 0.1298, 0.6899], ["O", 0.6107, 0.8208, 0.4695], ["O", 0.0191, 0.6458, 0.0535], ["O", 0.8495, 0.4969, 0.659], ["O", 0.1546, 0.6287, 0.9037], ["O", 0.6709, 0.1704, 0.5989], ["O", 0.2136, 0.846, 0.3516], ["O", 0.2843, 0.133, 0.0063], ["Zn", 0.8218, 0.2026, 0.5487], ["Zn", 0.1239, 0.5188, 0.4989], ["O", 0.372, 0.3146, 0.9968], ["O", 0.5099, 0.6607, 0.0873], ["O", 0.6283, 0.3178, 0.4426], ["O", 0.3172, 0.0645, 0.6677], ["O", 0.6571, 0.2149, 0.8029], ["P", 0.6758, 0.4736, 0.0095], ["Zn", 0.0668, 0.9837, 0.1758], ["O", 0.1616, 0.4869, 0.2144], ["P", 0.1617, 0.1679, 0.0012], ["P", 0.3857, 0.202, 0.958], ["O", 0.8189, 0.2492, 0.3936], ["Zn", 0.7791, 0.5495, 0.5195], ["O", 0.6147, 0.1064, 0.313], ["P", 0.0422, 0.2307, 0.1934], ["Zn", 0.8607, 0.8156, 0.4232], ["O", 0.0524, 0.4757, 0.627], ["O", 0.7798, 0.8361, 0.2908], ["Zn", 0.1229, 0.6296, 0.1793], ["O", 0.7866, 0.7971, 0.5726], ["Zn", 0.8166, 0.5592, 0.8116], ["O", 0.2351, 0.7311, 0.1772], ["O", 0.4945, 0.228, 0.1977], ["O", 0.8835, 0.5587, 0.2266], ["Zn", 0.5727, 0.1758, 0.4655], ["O", 0.9004, 0.0763, 0.5738], ["Zn", 0.5162, 0.9052, 0.9274], ["O", 0.6543, 0.9708, 0.9726], ["P", 0.1645, 0.7174, 0.6478], ["O", 0.9214, 0.9432, 0.7277], ["P", 0.9394, 0.5949, 0.3324], ["Zn", 0.7835, 0.9465, 0.8069], ["O", 0.055, 0.73, 0.699], ["O", 0.7541, 0.8, 0.8241], ["O", 0.584, 0.6372, 0.2792], ["O", 0.3526, 0.6065, 0.8746], ["Zn", 0.7855, 0.2724, 0.1396], ["P", 0.7493, 0.0222, 0.03], ["O", 0.2818, 0.3275, 0.2478], ["O", 0.4915, 0.148, 0.9833], ["O", 0.8071, 0.7753, 0.0946], ["O", 0.9245, 0.3281, 0.5706], ["O", 0.9909, 0.853, 0.4933], ["O", 0.2044, 0.4239, 0.4105], ["P", 0.5001, 0.137, 0.2775], ["Zn", 0.6256, 0.2236, 0.9574], ["O", 0.4413, 0.0402, 0.2073], ["O", 0.9553, 0.6099, 0.8604], ["O", 0.2073, 0.9316, 0.166], ["Zn", 0.4939, 0.6228, 0.9351], ["O", 0.8655, 0.6487, 0.418], ["O", 0.0554, 0.4659, 0.9711], ["P", 0.2505, 0.8391, 0.2336], ["Zn", 0.9418, 0.8149, 0.6354], ["P", 0.6529, 0.739, 0.7885], ["O", 0.996, 0.4996, 0.3904], ["O", 0.6102, 0.7845, 0.6729], ["O", 0.9604, 0.3719, 0.7724], ["O", 0.465, 0.4924, 0.1901], ["O", 0.7028, 0.3345, 0.2491], ["O", 0.7831, 0.4404, 0.4082], ["O", 0.379, 0.8558, 0.2453], ["P", 0.7247, 0.3354, 0.3715], ["Zn", 0.9365, 0.3609, 0.4117], ["O", 0.2234, 0.4576, 0.8094], ["P", 0.6335, 0.1331, 0.7127], ["Zn", 0.9702, 0.091, 0.9081], ["O", 0.4352, 0.989, 0.8206], ["O", 0.5804, 0.4898, 0.9333], ["O", 0.556, 0.7592, 0.8655], ["Zn", 0.0986, 0.3732, 0.8497], ["O", 0.9414, 0.2658, 0.1328], ["O", 0.2329, 0.6323, 0.7138], ["O", 0.4366, 0.154, 0.3841], ["O", 0.1339, 0.2299, 0.9013], ["O", 0.0783, 0.3148, 0.2852], ["O", 0.9297, 0.1366, 0.7702], ["O", 0.3649, 0.1835, 0.8283], ["O", 0.6595, 0.6382, 0.5404], ["P", 0.9605, 0.0532, 0.68], ["P", 0.4608, 0.9201, 0.173], ["P", 0.5445, 0.582, 0.1743], ["Zn", 0.6151, 0.7833, 0.3142], ["O", 0.8486, 0.0061, 0.9543], ["O", 0.7788, 0.9719, 0.1436], ["O", 0.1412, 0.236, 0.109], ["O", 0.0828, 0.049, 0.669], ["O", 0.2316, 0.8194, 0.6458], ["O", 0.7816, 0.5311, 0.9761], ["O", 0.6776, 0.6212, 0.7763], ["P", 0.8335, 0.8605, 0.1805], ["P", 0.4039, 0.082, 0.7531], ["O", 0.7327, 0.1421, 0.0537], ["O", 0.4295, 0.9052, 0.054], ["P", 0.0401, 0.5822, 0.9456], ["Zn", 0.0993, 0.7782, 0.42], ["Zn", 0.412, 0.3517, 0.1669], ["Zn", 0.8572, 0.6287, 0.0893], ["O", 0.9527, 0.8852, 0.1979], ["Zn", 0.2028, 0.9642, 0.6485], ["O", 0.0317, 0.6753, 0.3077], ["O", 0.0895, 0.0677, 0.0075]]}, "run_times": ["r²SCAN and HSE06 on the channel's crystal in our DFT code (8 atoms): 8 s on 16 vCPUs (Intel Xeon).", "melt, quench and vibrations of the glass with PET-MAD, 6 runs (121 atoms): 2,062 to 3,114 s each on 4 vCPUs (AMD EPYC).", "r²SCAN relaxation of the glass in our DFT code, 6 runs (121 atoms): 176 to 872 s each on 16 vCPUs (AMD EPYC, Intel Xeon).", "levels of the glass in our DFT code, once with HSE06 and twice with dielectric-dependent PBE0, 6 runs (121 atoms): 403 to 931 s each on 16 vCPUs (AMD EPYC, Intel Xeon).", "melt and quench of the insulator on the channel with PET-MAD, 10 runs (290 atoms): 1,083 to 2,043 s each on 16 vCPUs (AMD EPYC, Intel Xeon).", "r²SCAN relaxation of the stack in our DFT code, 10 runs (386 atoms): 323 to 937 s each on 16 vCPUs (Intel Xeon)."]}